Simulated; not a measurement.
{"material": "amorphous As₄₁Ge₂₄Te₂₇Se₈", "nominal_atomic_percent": {"As": 41.0, "Ge": 24.0, "Se": 8.0, "Te": 27.0}, "how_its_cells_were_made": "A learned potential (a NEP) cooled 6 melts of about 100 atoms (starting temperature 1200 K) at 0.7 K/ps, under 0.3 GPa, and another, PET-MAD, annealed them. VASP, in r²SCAN+rVV10 without spin, then relaxed each glass's atoms and volume at 0 K. The melts were cooled under a load, which was chosen to bring six trial glasses near their measured densities. So fast a quench leaves more disorder than a real glass has, and the composition may really crystallise or unmix.", "cell": "Number 3 of 6. One cell's values scatter about the glass's.", "atoms_in_the_cell": {"As": 40, "Ge": 23, "Se": 8, "Te": 26}, "structure": {"method": "A learned potential's quench, last relaxed in r²SCAN+rVV10 by our DFT code.", "cubic_cell_side_angstrom": 14.188, "positions_angstrom": {"As": [[13.48, 6.08, 8.22], [9.16, 11.47, 10.69], [3.26, 1.94, 1.88], [4.2, 7.63, 12.14], [8.98, 3.32, 2.16], [4.45, 11.08, 14.13], [13.82, 3.4, 4.99], [5.0, 4.16, 10.79], [7.74, 0.41, 12.31], [5.05, 3.22, 8.42], [4.68, 6.47, 9.99], [7.25, 12.16, 12.1], [4.25, 10.3, 11.05], [12.69, 11.2, 12.63], [8.16, 11.82, 0.21], [5.0, 9.87, 8.79], [2.52, 4.26, 2.74], [11.91, 6.84, 4.53], [5.82, 0.44, 1.26], [4.83, 5.13, 3.04], [8.57, 0.1, 0.43], [2.27, 6.64, 9.3], [5.22, 4.23, 0.75], [6.02, 12.23, 1.49], [1.45, 4.49, 13.06], [0.15, 10.01, 6.46], [10.16, 7.15, 6.24], [9.9, 3.77, 4.43], [10.24, 3.85, 8.02], [6.26, 8.84, 4.98], [2.68, 9.87, 7.17], [5.59, 1.26, 13.14], [11.66, 1.04, 6.98], [2.15, 3.2, 4.94], [4.21, 13.75, 11.95], [2.07, 4.22, 8.76], [13.92, 2.1, 7.04], [13.84, 3.77, 8.96], [8.0, 10.08, 7.36], [8.36, 12.24, 8.46]], "Ge": [[10.31, 9.52, 6.85], [10.74, 14.09, 13.31], [5.86, 12.13, 8.36], [7.15, 5.59, 0.09], [4.98, 14.06, 9.62], [13.66, 5.69, 5.82], [0.83, 11.93, 12.27], [12.97, 9.08, 4.42], [2.91, 7.46, 7.03], [4.09, 9.44, 1.79], [10.9, 1.53, 4.65], [10.3, 5.13, 11.91], [4.36, 10.41, 5.45], [2.64, 3.59, 11.06], [11.06, 6.12, 8.26], [12.95, 9.28, 14.12], [3.58, 5.73, 13.79], [2.39, 1.2, 11.67], [11.33, 2.91, 1.3], [11.88, 6.2, 13.63], [11.37, 12.51, 3.89], [12.26, 12.91, 6.25], [7.8, 3.2, 5.65]], "Se": [[12.3, 12.65, 0.3], [3.09, 10.8, 3.5], [6.19, 8.62, 2.6], [11.78, 2.12, 13.28], [2.21, 1.0, 3.83], [8.71, 5.71, 1.95], [5.3, 12.54, 6.05], [8.21, 4.18, 12.67]], "Te": [[5.55, 2.96, 4.43], [14.09, 9.92, 2.23], [2.15, 12.37, 0.36], [10.55, 8.32, 0.24], [1.39, 1.98, 14.08], [9.05, 13.93, 4.09], [10.61, 2.95, 10.43], [6.96, 1.67, 9.38], [13.95, 7.4, 12.53], [0.65, 12.49, 5.96], [2.42, 7.49, 1.24], [1.66, 6.74, 4.87], [0.33, 14.1, 10.84], [10.89, 13.51, 10.69], [3.27, 1.22, 8.21], [1.71, 9.98, 10.77], [7.8, 4.8, 7.74], [12.96, 4.92, 1.45], [11.78, 11.16, 8.23], [12.52, 1.05, 2.65], [7.33, 8.78, 9.52], [6.67, 7.92, 13.1], [7.95, 0.77, 6.7], [10.39, 10.08, 4.26], [10.26, 7.33, 10.42], [5.32, 6.77, 6.31]]}}, "density": {"method": "The volume that VASP's r²SCAN+rVV10 gave after the learned potential's quench.", "known_error": "It was about 4% under the measured density in 32 chalcogenide glasses and films.", "g_per_cm3": 5.01}, "thermal_conductivity": {"method": "Calculated by the harmonic theory of Allen and Feldman, in r²SCAN+rVV10 without spin, by our plane-wave PAW DFT code. That relaxed the cell's atoms again at its volume, to 0.003 eV/Å, and found its force constants by perturbation theory, at 300 eV and Γ. They were interpolated to 4×4×4 wavevectors, with the long-ranged forces of the Born charges. A mode's diffusivity sums its couplings to the others by the heat flux, and we gave that sum's delta function a Gaussian's standard deviation of 0.41 meV, which is four spacings of the lower half of the modes. The modes have Bose–Einstein statistics, and the structure is frozen at every temperature. Anharmonicity, the long free paths of sound waves, any electrons' heat and a film's interfaces are left out.", "known_error": "It usually reads low, and it failed its check on changes. For about 35 chalcogenide glasses and films at room temperature, it gave a median of about 0.75 of the measured value, and 0.6 to 1.15 for eight in ten. Most bulk selenides read about 0.7, as did Ge₂Sb₂Te₅, the best-measured film, while one laboratory's films and two Te-rich glasses mostly read high. It followed the changes among bulk Ge–Ga–Se glasses, but among like tellurides it did worse than assuming none. Other temperatures are unchecked, and many such glasses soften or crystallise below 600 K.", "at_300_k_w_per_m_k": 0.155, "along_x_y_and_z_at_300_k_w_per_m_k": [0.163, 0.151, 0.152], "by_temperature_w_per_m_k": {"100 K": 0.141, "150 K": 0.149, "200 K": 0.153, "250 K": 0.154, "300 K": 0.155, "400 K": 0.156, "500 K": 0.157, "600 K": 0.157}}, "dielectric_response": {"method": "Perturbation theory in r²SCAN+rVV10 by our DFT code, on one shifted k-point, with the ions' part from the harmonic modes at Γ. One soft mode can dominate that part in a cell.", "known_error": "These weren't checked against measurements, and defect levels in a quenched cell's gap can inflate them. In 99 chalcogenide cells the electronic constant was a median 6% above that of a method in VASP, and the static one 9%. In this cell, the program warned that the k-points may be too few for this response.", "electronic_dielectric_constant": 15.0, "static_dielectric_constant": 22.7, "mean_born_charges_e": {"As": 0.07, "Ge": 1.83, "Se": -1.68, "Te": -1.2}}, "run_times": ["r²SCAN+rVV10 relaxation, perturbation theory with a field and Allen–Feldman sums in our DFT code (97 atoms): 1,015 s on 16 vCPUs (AMD EPYC)."]}